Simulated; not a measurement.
{"formula": "BaNiRhCu", "space_group": "R3m", "property": "Bader charges", "method": {"name": "r²SCAN, with Bader's analysis of the density", "program": "our DFT code", "known_error": "In our tests on over 100 crystals, our DFT code's and VASP's mean charges of an element differed by 0.01 e in the median, and by about 0.3 e at most, in perchlorates, where our DFT code's match a calculation with all the electrons."}, "notes": ["A Bader charge is not an oxidation state: in a salt it's usually smaller, and in an alloy it also counts how the atoms share the space.", "Our own script averages the atoms' charges, and gives any maximum of the density on a bond between two like atoms of a non-metal or metalloid to those atoms.", "Electrons between the atoms, as in an electride, count as an atom's unless the density has a maximum there."], "structure": {"cell": {"a": 4.236, "c": 16.162}, "sites": [["Ba", "3a", 0, 0, 0], ["Ni", "3a", 0, 0, 0.1823], ["Rh", "3a", 0, 0, 0.5062], ["Cu", "3a", 0, 0, 0.8144]], "relaxed_in": "r²SCAN", "starting_structure": "a calculated one from the Alexandria database"}, "values": {"mean_charges_e": {"Ba": 1.23, "Ni": -0.27, "Rh": -0.75, "Cu": -0.21}, "mean_basin_volumes_Å3": {"Ba": 28.0, "Ni": 16.0, "Rh": 23.8, "Cu": 15.9}}, "ground_state": {"method": "r²SCAN", "program": "our DFT code", "energy_above_hull_meV_per_atom": 13, "magnetic_order": "none"}, "run_times": {"this_property": ["Our DFT code, r²SCAN single point with Bader charges (4 atoms, 2,560 k-points): 44 s on 4 vCPUs (AMD EPYC)."]}}